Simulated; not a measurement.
{"formula": "Ag2Se", "space_group": "P2_12_12_1", "property": "plasma frequency and Fermi velocity", "method": {"name": "r²SCAN", "program": "The DFT code and BoltzTraP2 26.3.1", "known_error": "In our tests on 28 metals, its plasma frequencies missed the measured ones by 13% in the median and were mostly too high, most of all in the magnets Fe and FeSn, at 1.7 and 2.6 times the measured."}, "notes": ["The remaining notes are on the crystal's structure and ground state.", "r²SCAN puts Cu's and Ag's filled d levels too high, so such a compound's gap is typically 0.6 to 1.1 eV too narrow, and can close."], "caution": "Some of these results are doubtful; see the notes after them.", "structure": {"cell": {"a": 4.441, "b": 7.067, "c": 7.691}, "sites": [["Ag", "4a", 0.0204, 0.2313, 0.3757], ["Ag", "4a", 0.1861, 0.6181, 0.5564], ["Se", "4a", 0.1209, 0.9931, 0.6618]], "relaxed_in": "r²SCAN", "starting_structure": "a measured one from the Crystallography Open Database"}, "values": {"plasma_frequency_eV": null, "rms_fermi_velocity_1e5_m_per_s": null, "resistivity_times_mean_free_path_1e-16_ohm_m2": null}, "ground_state": {"method": "r²SCAN", "program": "dft", "energy_above_hull_meV_per_atom": 0, "magnetic_order": "none"}, "notes_on_the_results": {"notes": ["BoltzTraP2 interpolated the bands from 7098 irreducible k-points. The sums over the Fermi surface are at 300 K, without spin–orbit coupling. The plasma frequency is Drude's, unscreened. All electrons are taken to have one mean free path λ, which isn't calculated. Correlations that make electrons heavier are left out. The figures below failed a check, so they are only a guide, and aren't given as values.", "The plasma frequency is 0.46 eV along c, 0.42 along b and 0.38 along a, with a root mean square of 0.42. The root-mean-square velocity is 2.85 × 10⁵ m/s.", "The resistivity times λ is 851 × 10⁻¹⁶ Ω m² along c, 1000 along a and 1100 along b, with a harmonic mean of 987. A product of over 999 isn't given as a value, since it is only rough, and the k-mesh's noise can make it far too low.", "With under 0.02 states per eV and atom at the Fermi level the sums are unsure, since the k-meshes may miss or misjudge such small pockets of carriers."]}, "run_times": {"this_property": ["r²SCAN single point with band energies, 22 runs (12 atoms, 180 k-points): from 16 s (bands at 69 k-points) to 73 s (bands at 855 k-points) on 16 vCPUs, summing to 15 min.", "BoltzTraP2, band interpolation and Boltzmann transport, 5 runs (12 atoms, 4 bands): from 2 s (69 irreducible k-points) to 44 s (2,565 irreducible k-points) on 4 vCPUs (AMD EPYC), summing to 60 s.", "BoltzTraP2, band interpolation and Boltzmann transport (12 atoms, 4 bands, 7,098 irreducible k-points): 3.1 min on 32 vCPUs (AMD EPYC).", "Together these used 5.8 vCPU-hours."]}}